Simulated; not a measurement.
{"formula": "Mg3CdTe4", "space_group": "P-43m", "property": "point defect", "of": {"defect": "Cd on Te's site"}, "method": {"name": "HSE06 supercell at one k-point, with the atoms relaxed from where r²SCAN+rVV10 left them after a search in PBEsol, and corrected for its size, with r²SCAN+rVV10's changes of energy in a larger supercell of 96 atoms", "program": "VASP 6.6.1, with our DFT code for the band gap and the permittivities, and pydefect 0.10.1 for the correction", "known_error": "This sort of defect wasn't checked systematically, but donors' levels deeper than 0.1 eV were 0.3 eV from measured ones on average, and anion vacancies' 0.5 eV; those tests had no larger supercell and no relaxation in the hybrid."}, "notes": ["Charges from +4 to −4 were calculated, in a supercell of 48 atoms whose images lie 11.2 Å apart. There, at one mean-value k-point, away from Γ, VASP relaxed 42 defect structures with PBEsol, and then, with r²SCAN+rVV10, the best at each charge that the defect held. A relaxation stops, often at its first step in the second functional, once it is predicted to gain under 4 meV more in the first or 8 meV in the second, and that gain is counted. One that runs out of steps may have up to 50 meV left. The size correction (after Kumagai and Oba) uses a static permittivity of 7.9.", "The remaining notes are on the crystal's structure and ground state.", "The gap in r²SCAN+rVV10 is typically 20 to 30% too narrow, by our tests.", "With spin–orbit coupling a gap in r²SCAN+rVV10 is usually too narrow, so it needn't be nearer the real one than the gap without."], "caution": "Some of these results are doubtful; see the notes after them.", "values": {"host_band_gap_eV": 2.75, "stable_charges": [4, 2, 1, 0, -1], "further_charges_may_be_stable": true, "transition_levels": [{"charges": "+4/+2", "above_valence_band_eV": 0.07, "below_conduction_band_eV": 2.69}, {"charges": "+2/+1", "above_valence_band_eV": 1.59, "below_conduction_band_eV": 1.17}, {"charges": "+1/0", "above_valence_band_eV": 1.62, "below_conduction_band_eV": 1.14}, {"charges": "0/-1", "above_valence_band_eV": 2.42, "below_conduction_band_eV": 0.34}], "capture_of_a_carrier": {"charge_before": 1, "captures": "hole", "zero_phonon_line_eV": 1.59, "relaxation_energy_eV": 0.74, "mean_phonon_energy_meV": null, "huang_rhys_factor": null, "classical_barrier_to_nonradiative_capture_eV": null, "emission_peak_if_radiative_eV": 0.85, "emission_width_at_300_K_eV": 0.47}}, "structure": {"cell": {"a": 6.458}, "sites": [["Mg", "3c", 0, 0.5, 0.5], ["Cd", "1a", 0, 0, 0], ["Te", "4e", 0.253, 0.253, 0.253]], "relaxed_in": "r²SCAN+rVV10", "starting_structure": "an ordered model of a disordered alloy, made by putting other elements into a structure from the Materials Project or the Crystallography Open Database and relaxing it with the learned potential PET-OMat"}, "ground_state": {"method": "r²SCAN+rVV10", "program": "our DFT code", "energy_above_hull_meV_per_atom": 2, "magnetic_order": "none"}, "notes_on_the_results": {"notes": ["VASP then relaxed the perfect cell and nine of the defect's structures in HSE06, on the same lattice but without dispersion forces. The perfect cell's atoms hardly moved. The valence-band top is the perfect cell's highest level, moved by r²SCAN's step from its k-point to the true top, and the gap of 2.8 eV is HSE06's by our DFT code. These values leave out spin–orbit coupling, which narrows the ground state's gap by 0.26 eV.", "With r²SCAN+rVV10, VASP also relaxed the states that are stable or nearly so in a larger supercell, of 96 atoms whose images lie 15.8 Å apart, and corrected them likewise. That changed their energies by −0.15 eV at +4, −0.10 eV at +3, −0.04 eV at +2, −0.03 eV at +1, +0.06 eV at 0 and −0.02 eV at −1. HSE06 wasn't run in that cell, and its energies at those charges are given the same changes.", "As the Fermi level rises through the gap, the defect's charge goes from +4 to +2, then +1, then 0, then −1. (+4/+2) lies 0.07 eV above the valence-band top and 2.69 eV below the conduction-band bottom. It takes more than one electron at once, but there the charge +3 lies 0.05 eV higher, so near that a negative U isn't shown. (+2/+1) lies 1.59 eV above the valence-band top and 1.17 eV below the conduction-band bottom. (+1/0) lies 1.62 eV above the valence-band top and 1.14 eV below the conduction-band bottom. (0/−1) lies 2.42 eV above the valence-band top and 0.34 eV below the conduction-band bottom.", "Counting from the valence-band top, the study from r²SCAN+rVV10's energies, in the same gap, has (+2/+1) at 1.44 eV; (+1/0) at 1.49 eV; (0/−1) at 2.34 eV.", "At a charge of −1, with one unpaired electron and 64% of the atoms' spin on one Cd and two Mg, it has 3 Mg at 2.74 to 3.02 Å and 1 Cd at 2.83 Å, where Te had 3 Mg at 2.79 Å and 1 Cd at 2.83 Å, and lies 0.5 Å off the site, and one Cd atom has moved 1.3 Å off its site. At a charge of 0, it has 1 Cd at 2.77 Å and 3 Mg at 2.84 to 3.01 Å, where Te had 3 Mg at 2.79 Å and 1 Cd at 2.83 Å, and lies 0.3 Å off the site, and one Cd atom has moved 1.3 Å off its site. At a charge of +1, with one unpaired electron and 50% of the atoms' spin on two Cd, it has 1 Cd at 2.85 Å and 3 Mg at 3.01 to 3.35 Å, where Te had 3 Mg at 2.79 Å and 1 Cd at 2.83 Å, and lies 0.3 Å off the site. At a charge of +2, it has 3 Mg at 3.06 Å and 3 Te at 3.26 Å, where Te had 3 Mg at 2.79 Å and 1 Cd at 2.83 Å (of which 1 Cd is now 5.26 Å away), and lies 1.8 Å off the site. At a charge of +4, it has 3 Te at 2.74 Å and 3 Mg at 3.28 to 3.31 Å, where Te had 3 Mg at 2.79 Å and 1 Cd at 2.83 Å (of which 3 Mg are now 3.93 to 4.00 Å away and 1 Cd is now 6.51 Å away), and lies 3.0 Å off the site, and 3 Mg atoms have moved 0.8 to 0.9 Å away from the defect's site.", "At a charge of −2 it can rearrange, but the best such structure that was found misses being stable by 0.38 eV where it comes nearest: it has 3 Mg at 2.63 to 2.80 Å and 1 Cd at 2.75 Å, where Te had 3 Mg at 2.79 Å and 1 Cd at 2.83 Å, and lies 0.7 Å off the site, and one Cd atom has moved 1.1 Å off its site.", "The defect's own relaxation in HSE06 gained 0.01 eV at +4, 0.02 eV at +3, 0.01 eV at +2, 0.02 eV at +1, 0.02 eV at 0, 0.02 eV at −1, 0.01 eV at −2, 0.01 eV at −3 and 0.01 eV at −4.", "At a charge of +1 the defect can capture a hole from the valence-band top, which frees 1.59 eV. The atoms then rearrange, by 22.8 amu^½ Å in mass-weighted distance, and give 0.74 eV to phonons, so the emission peaks at 0.85 eV. Of that relaxation, 0.15 eV is the correction for the cell's size, mostly for the ions' polarisation beyond it. The motion and its forces are only those within the cell. An atom moves by 1.5 Å or more, so that distance is too long if a like site lies nearer. By the forces that set off that motion, the phonons' mean energy is 16 meV, and so the Huang–Rhys factor is 47. That makes the band 0.25 eV wide at half its height in the cold, and 0.47 eV at 300 K. The two states' parabolas cross 0.24 eV up, which is the classical barrier to capture without light. Any error in HSE06's gap passes into these energies. One pair of parabolas doesn't describe so long a move, so the phonons' energy, the Huang–Rhys factor and the barrier can't be trusted. In our one test, HSE06 put the emission of C in GaN 0.6 eV too low.", "That near the valence-band top, and at so high a charge, (+4/+2) may not lie in the gap at all, given the error of the correction for the cell's size.", "At a charge of +4 it has moved so far that it is really an interstitial beside a vacancy. Only the nearest neighbours are listed, so longer bonds may be left out.", "The charge +1 is stable by only 0.02 eV, which is within this method's error, so it may not be stable at all. HSE06 often makes so wide a gap too narrow, by a few tenths of an eV or, in the widest, by over 2 eV, so levels may lie further from one edge or both than is given, and one just inside the true gap may be missed."]}, "run_times": {"this_property": ["Our DFT code, r²SCAN single point, 2 runs (8 atoms): 12 s (32 k-points) and 12 s (128 k-points) on 4 vCPUs (Intel Xeon).", "Our DFT code, r²SCAN single point with band energies, 3 runs (8 atoms): from 7 s (5×5×5 k-mesh, bands at 4 k-points) to 13 s (32 k-points, bands at 19 k-points) on 4 vCPUs (Intel Xeon), summing to 28 s.", "Our DFT code, HSE06 single point (8 atoms, 32 k-points): 16 s on 16 vCPUs (AMD EPYC).", "Our DFT code, r²SCAN DFPT Γ-point phonons, permittivity and Born charges with their ground state (8 atoms, 54 k-points, further k-points of its own for the field's response): 99 s on 4 vCPUs (Intel Xeon 6975P-C).", "pydefect, finite-size charge corrections, 58 runs: 2 to 4 s each on 4 vCPUs, summing to 2.5 min.", "Its runs, timed or not, include those on the perfect crystal, and the semilocal search for the defect's structures."]}}